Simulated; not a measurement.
{"formula": "Y2InSbO7", "space_group": "Imma", "property": "relaxed structure and formation energy", "method": {"name": "r²SCAN", "program": "dft", "known_error": "On oxides and halides in our tests, it missed measured formation enthalpies by 0.07 eV per atom and volumes by 1% on average. Its competing phases and elements may have used any of our builds. Put on one zero, their energies agreed within 0.13 meV per atom in nine of ten, but about one magnetic run in fifty ended in another state."}, "notes": ["A learned potential took the relaxation's first steps, and DFT finished it. No distortion of lower symmetry was looked for, except any that an order of spins or orbitals brings, so the crystal may be unstable against one.", "The values with spin–orbit coupling rest on a further run, with no atom moved. All the others leave it out.", "The hull is built from a list of measured and predicted phases of these elements, in the same method. Most of those were relaxed by a learned potential and then loosely by DFT, which in a few left the potential's cell as it was.", "In our tests the cohesive energies of 22 transition metals missed by 0.4 eV per atom on average, and a compound carries its elements' errors in proportion.", "A label such as Y1 counts that element's sites, in the structure's order.", "Our list of phases has no other structure of this formula, so none was compared.", "The gap in r²SCAN is typically 20 to 30% too narrow, by our tests."], "values": {"formation_energy_eV_per_atom": -2.765, "energy_above_hull_meV_per_atom": 0, "cohesive_energy_eV_per_atom": 5.77, "band_gap_eV": 3.08, "gap_is_direct": true, "least_direct_gap_eV": 3.08, "density_g_per_cm3": 6.18, "volume_Å3_per_atom": 12.86, "magnetic_order": "none", "formation_energy_with_spin_orbit_eV_per_atom": -2.761, "band_gap_with_spin_orbit_eV": 3.09, "least_direct_gap_with_spin_orbit_eV": 3.09, "dimensions_of_bonding": 3, "is_polar": false, "nearest_neighbours_Å": {"Sb–O": 1.97, "In–O": 2.13, "Y–O": 2.21}, "neighbours": {"Y1 and Y2": "8 O at 2.21 to 2.64 Å", "In": "6 O (2 at 2.13 and 4 at 2.17 Å) [InO₆ octahedron, angles 77 to 103°]", "Sb": "6 O (4 at 1.97 and 2 at 1.99 Å) [SbO₆ octahedron, angles 82 to 98°]", "O1": "4 Y (2 at 2.21 and 2 at 2.30 Å)", "O2": "2 Sb at 1.99 Å (140° apart) and 2 Y at 2.64 Å", "O3": "2 In at 2.13 Å (117° apart) and 2 Y at 2.39 Å", "O4": "1 Sb at 1.97 Å, 1 In at 2.17 Å (Sb–O–In 126°) and 2 Y at 2.44 and 2.54 Å"}, "shortest_distances_of_other_pairs_Å": {"Y–Y": 3.64, "Y–Sb": 3.64, "In–In": 3.64, "Y–In": 3.68, "In–Sb": 3.68, "Sb–Sb": 3.73}, "lowest_mixture_of_other_formulas": [{"formula": "Y3SbO7", "space_group": "Cmcm", "share_of_atoms": 0.5, "formation_energy_eV_per_atom": -3.247, "structure_is_from": "the Materials Project"}, {"formula": "YSbO4", "space_group": "P-1", "share_of_atoms": 0.273, "formation_energy_eV_per_atom": -2.629, "structure_is_from": "the Materials Project"}, {"formula": "In2O3", "space_group": "Ia-3", "share_of_atoms": 0.227, "formation_energy_eV_per_atom": -1.851, "structure_is_from": "the Materials Project"}], "energy_above_that_mixture_meV_per_atom": -4}, "measured": ["Measured on Y2InSbO7 (pyrochlore, Fd-3m): optical gap 2.62 eV."], "structure": {"cell": {"a": 7.28, "b": 7.468, "c": 10.408}, "sites": [["Y", "4a", 0, 0, 0], ["Y", "4c", 0.25, 0.25, 0.25], ["In", "4d", 0.25, 0.25, 0.75], ["Sb", "4b", 0, 0, 0.5], ["O", "4e", 0, 0.25, 0.1298], ["O", "4e", 0, 0.25, 0.4342], ["O", "4e", 0, 0.25, 0.8564], ["O", "16j", 0.2011, 0.0229, 0.6252]], "relaxed_in": "r²SCAN", "before_relaxation": {"source": "a guess, made by putting other elements into another crystal's structure, and relaxing or resizing it with learned potentials", "space_group": "Imma", "cell": {"a": 7.289, "b": 7.465, "c": 10.416}, "sites": [["Y", "4a", 0, 0, 0], ["Y", "4c", 0.25, 0.25, 0.25], ["In", "4d", 0.25, 0.25, 0.75], ["Sb", "4b", 0, 0, 0.5], ["O", "4e", 0, 0.25, 0.1299], ["O", "4e", 0, 0.25, 0.432], ["O", "4e", 0, 0.25, 0.8552], ["O", "16j", 0.2018, 0.0237, 0.6249]]}}, "notes_on_the_results": {"notes": ["Through its 8 O, Y1 shares edges with 6 Y, 4 In and 2 Sb. Through its 8 O, Y2 shares edges with 6 Y, 2 In and 4 Sb. Through its 6 O, In shares edges with 6 Y, and corners with 2 In (In–O–In 117°) and 4 Sb. Through its 6 O, Sb shares edges with 6 Y, and corners with 4 In and 2 Sb (Sb–O–Sb 140°).", "The formation energy is relative to hcp Y (ferromagnetic in r²SCAN, unlike the real metal; the moments lower that metal by about 40 meV per Y atom), tetragonal In, rhombohedral Sb and O₂ molecules.", "The relaxed crystal is itself among the listed phases, one built by analogy with a form of Gd₂InSbO₇.", "No moments survive from a start with parallel spins.", "The band gap is direct, at Γ."]}, "run_times": {"relaxation_and_ground_state": ["The learned potential PET-MAD, first guess at the structure, which DFT may not use (22 atoms): 16 s on 4 vCPUs (AMD EPYC).", "r²SCAN single point, 3 runs (22 atoms): from 12 s (3×3×3 k-mesh) to 20 s (5×5×5 k-mesh) on 4 vCPUs (AMD EPYC), summing to 49 s.", "r²SCAN relaxation (22 atoms, 45 k-points, 5 steps): 11 s on 16 vCPUs (AMD EPYC).", "r²SCAN single point with band energies (22 atoms, 45 k-points, bands at 54 k-points): 8 s on 16 vCPUs (AMD EPYC).", "r²SCAN single point with band energies (22 atoms, 45 k-points, bands at 4 k-points): 9 s on 4 vCPUs (AMD EPYC).", "r²SCAN+SOC single point with band energies (22 atoms, 3×3×3 k-mesh, bands at 9 k-points): 14 s on 16 vCPUs (AMD EPYC).", "Together these used 14 vCPU-minutes."]}}